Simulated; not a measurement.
{"formula": "C10H16CoN2O4S4", "space_group": "P2_1/c", "property": "electric field gradients and quadrupole couplings", "method": {"name": "r²SCAN+rVV10", "program": "dft", "known_error": "In our tests on 74 crystals, none a known magnet or with a U, 83 quadrupole couplings lay typically 10% from the measured ones, but small ones can be far off, and in four salts with nearly degenerate d orbitals Fe's Mössbauer splittings were mostly 1.6 to 3 times too large."}, "notes": ["The gradients are for atoms at rest. Vzz is the tensor's principal value of largest size. A coupling is the size of eQVzz/h, for the isotope's tabulated quadrupole moment Q (Stone, IAEA, INDC(NDS)-0833, 2021). A site's number counts its element's sites in the structure's order.", "The gradients are those of the magnetic state, whose order, uneven filling of the orbitals or slight distortion can give a site a gradient or an asymmetry that the structure's symmetry forbids. Where it makes a site's atoms differ, the largest is given. An NQR line leaves out the hyperfine field of that order, which would split it.", "Our tests had no ²H, and no ¹⁴N in a molecule. Where water or a CH₃, NH₃ or NH₄ group turns, a measured coupling is an average, and can be far smaller.", "The remaining notes are on the crystal's structure and ground state.", "Without a U, the gap in r²SCAN+rVV10 of a compound with moments on an open d shell can be several times too narrow.", "r²SCAN+rVV10 can choose the wrong magnetic order, or give one to a crystal that really has none."], "caution": "Some of these results are doubtful; see the notes after them.", "structure": {"cell": {"a": 4.975, "b": 18.703, "c": 8.364, "beta": 98.37}, "sites": [["N", "4e", 0.2636, 0.1097, 0.2057], ["H", "4e", 0.0552, 0.1091, 0.7229], ["H", "4e", 0.1848, 0.0449, 0.597], ["H", "4e", 0.1953, 0.5785, 0.1714], ["H", "4e", 0.1876, 0.644, 0.0173], ["H", "4e", 0.4053, 0.111, 0.6995], ["H", "4e", 0.4406, 0.0008, 0.8382], ["H", "4e", 0.3909, 0.5663, 0.0139], ["H", "4e", 0.5241, 0.242, 0.8816], ["Co", "2a", 0, 0, 0], ["C", "4e", 0.0687, 0.1504, 0.1211], ["C", "4e", 0.2306, 0.0763, 0.7081], ["C", "4e", 0.3169, 0.6063, 0.0921], ["C", "4e", 0.4066, 0.217, 0.3122], ["C", "4e", 0.4568, 0.1458, 0.3125], ["O", "4e", 0.2818, 0.0318, 0.8467], ["O", "4e", 0.2658, 0.0383, 0.1915], ["S", "4e", 0.1202, 0.2382, 0.1788], ["S", "4e", 0.1914, 0.6185, 0.5124]], "relaxed_in": "r²SCAN+rVV10", "starting_structure": "a measured one from the Crystallography Open Database"}, "values": {"sites": {"N": {"Vzz_1e21_V_per_m2": -6.91, "asymmetry": 0.86, "isotope": "14N", "quadrupole_coupling_size_MHz": 3.42, "highest_NQR_line_MHz": 3.3}, "H1": {"Vzz_1e21_V_per_m2": 2.74, "asymmetry": 0.08, "isotope": "2H", "quadrupole_coupling_size_MHz": 0.189, "highest_NQR_line_MHz": 0.146}, "H2": {"Vzz_1e21_V_per_m2": 2.69, "asymmetry": 0.08, "isotope": "2H", "quadrupole_coupling_size_MHz": 0.186, "highest_NQR_line_MHz": 0.144}, "H3": {"Vzz_1e21_V_per_m2": 2.73, "asymmetry": 0.02, "isotope": "2H", "quadrupole_coupling_size_MHz": 0.189, "highest_NQR_line_MHz": 0.142}, "H4": {"Vzz_1e21_V_per_m2": 2.83, "asymmetry": 0.05, "isotope": "2H", "quadrupole_coupling_size_MHz": 0.196, "highest_NQR_line_MHz": 0.149}, "H5": {"Vzz_1e21_V_per_m2": 2.69, "asymmetry": 0.08, "isotope": "2H", "quadrupole_coupling_size_MHz": 0.186, "highest_NQR_line_MHz": 0.143}, "H6": {"Vzz_1e21_V_per_m2": 2.93, "asymmetry": 0.16, "isotope": "2H", "quadrupole_coupling_size_MHz": 0.203, "highest_NQR_line_MHz": 0.16}, "H7": {"Vzz_1e21_V_per_m2": 2.78, "asymmetry": 0.03, "isotope": "2H", "quadrupole_coupling_size_MHz": 0.192, "highest_NQR_line_MHz": 0.145}, "H8": {"Vzz_1e21_V_per_m2": 2.84, "asymmetry": 0.11, "isotope": "2H", "quadrupole_coupling_size_MHz": 0.196, "highest_NQR_line_MHz": 0.152}, "Co": {"Vzz_1e21_V_per_m2": -14.5, "asymmetry": 0.65, "Vzz_axis": "at 72° to its shortest bond (to O)", "isotope": "59Co", "quadrupole_coupling_size_MHz": 147, "highest_NQR_line_MHz": 30.1}, "C1": {"Vzz_1e21_V_per_m2": 0.93, "asymmetry": 0.75}, "C2": {"Vzz_1e21_V_per_m2": 4.1, "asymmetry": 0.17}, "C3": {"Vzz_1e21_V_per_m2": 1.16, "asymmetry": 0.22}, "C4": {"Vzz_1e21_V_per_m2": -1.96, "asymmetry": 0.8}, "C5": {"Vzz_1e21_V_per_m2": -2.45, "asymmetry": 0.4}, "O1": {"Vzz_1e21_V_per_m2": -16.9, "asymmetry": 0.8, "isotope": "17O", "quadrupole_coupling_size_MHz": 10.4, "highest_NQR_line_MHz": 2.85}, "O2": {"Vzz_1e21_V_per_m2": 26.0, "asymmetry": 0.02, "isotope": "17O", "quadrupole_coupling_size_MHz": 16.1, "highest_NQR_line_MHz": 4.83}, "S1": {"Vzz_1e21_V_per_m2": 17.6, "asymmetry": 0.72, "isotope": "33S", "quadrupole_coupling_size_MHz": 29.6, "highest_NQR_line_MHz": 16.0}, "S2": {"Vzz_1e21_V_per_m2": 21.1, "asymmetry": 0.14, "isotope": "33S", "quadrupole_coupling_size_MHz": 35.4, "highest_NQR_line_MHz": 17.8}}}, "ground_state": {"method": "r²SCAN+rVV10", "program": "dft", "energy_above_hull_meV_per_atom": 297, "magnetic_order": "ferromagnetic", "kind_of_order_is_decided_in_this_method": false}, "notes_on_the_results": {"notes": ["By Löwdin's projections, Co's d orbitals hold 7.33 electrons, and dxy + dx²−y² − (dxz + dyz)/2 − dz² is −0.59, with z along the axis of Vzz. These counts move charge from anions to cations, so they compare only between sites with like neighbours, and to about 0.03 electron. A positive imbalance makes Vzz more positive, but uneven p orbitals, which aren't counted, often outweigh it.", "Where the asymmetry is near 1, Vzz's sign and axis say little.", "The remaining notes are on the crystal's structure and ground state.", "Its volume ends 6% smaller than in the measured structure from which it began. The calculation leaves out thermal and zero-point expansion.", "The magnetic order is undecided, since the lowest states are too close to rank with confidence.", "The gap depends on the order: in r²SCAN+rVV10 and on the same k-points, another state, with opposed spins and no net moment, has a gap that is 0.06 eV wider."]}, "run_times": {"this_property": ["r²SCAN+rVV10 single point with electric field gradients (74 atoms, 48 k-points, spin-polarised): 2.2 min on 16 vCPUs (Intel Xeon).", "r²SCAN+rVV10 single point (74 atoms, 48 k-points, spin-polarised): 4.2 min on 16 vCPUs (Intel Xeon).", "Together these used 1.7 vCPU-hours."]}}